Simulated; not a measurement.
{"formula": "In2CrVO6", "space_group": "R3", "property": "electric field gradients and quadrupole couplings", "method": {"name": "r²SCAN+U (U = 1 eV on Cr and 1 eV on V)", "program": "dft", "known_error": "In our tests on 74 crystals, none a known magnet or with a U, 83 quadrupole couplings lay typically 10% from the measured ones, but small ones can be far off, and in four salts with nearly degenerate d orbitals Fe's Mössbauer splittings were mostly 1.6 to 3 times too large."}, "notes": ["The gradients are for atoms at rest. Vzz is the tensor's principal value of largest size. A coupling is the size of eQVzz/h, for the isotope's tabulated quadrupole moment Q (Stone, IAEA, INDC(NDS)-0833, 2021). A site's number counts its element's sites in the structure's order.", "Spin–orbit coupling is left out, which can move the gradients at and beside In. In our tests it moved some heavy elements' by next to nothing, and Bi's in Bi₂Se₃ by over half.", "The gradients are those of the magnetic state, whose order, uneven filling of the orbitals or slight distortion can give a site a gradient or an asymmetry that the structure's symmetry forbids. Where it makes a site's atoms differ, the largest is given. An NQR line leaves out the hyperfine field of that order, which would split it.", "The remaining notes are on the crystal's structure and ground state.", "In our tests on oxides, the gap in r²SCAN with a U missed measured ones by 0.5 eV on average, and was about as often too wide as too narrow.", "r²SCAN+U can choose the wrong magnetic order, or give one to a crystal that really has none."], "caution": "The crystal's structure or ground state is in some doubt; see the notes after the results.", "structure": {"cell": {"a": 5.28, "c": 13.884}, "sites": [["In", "3a", 0, 0, 0], ["In", "3a", 0, 0, 0.499], ["Cr", "3a", 0, 0, 0.7122], ["V", "3a", 0, 0, 0.2145], ["O", "9b", 0.0534, 0.7042, 0.7842], ["O", "9b", 0.0547, 0.3533, 0.2852]], "relaxed_in": "r²SCAN+U (U = 1 eV on Cr and 1 eV on V)", "starting_structure": "a calculated one from the Alexandria database"}, "values": {"sites": {"In1": {"Vzz_1e21_V_per_m2": 8.65, "asymmetry": 0.0, "Vzz_axis": "along c", "isotope": "115In", "quadrupole_coupling_size_MHz": 161, "highest_NQR_line_MHz": 26.9}, "In2": {"Vzz_1e21_V_per_m2": 8.67, "asymmetry": 0.0, "Vzz_axis": "along c", "isotope": "115In", "quadrupole_coupling_size_MHz": 162, "highest_NQR_line_MHz": 27.0}, "Cr": {"Vzz_1e21_V_per_m2": 0.21, "asymmetry": 0.0, "isotope": "53Cr", "quadrupole_coupling_size_MHz": 0.749, "highest_NQR_line_MHz": 0.375}, "V": {"Vzz_1e21_V_per_m2": 8.32, "asymmetry": 0.0, "isotope": "51V", "quadrupole_coupling_size_MHz": 10.5, "highest_NQR_line_MHz": 2.24}, "O1": {"Vzz_1e21_V_per_m2": -3.93, "asymmetry": 0.54, "isotope": "17O", "quadrupole_coupling_size_MHz": 2.43, "highest_NQR_line_MHz": 0.694}, "O2": {"Vzz_1e21_V_per_m2": -3.43, "asymmetry": 0.36, "isotope": "17O", "quadrupole_coupling_size_MHz": 2.12, "highest_NQR_line_MHz": 0.622}}}, "ground_state": {"method": "r²SCAN+U", "program": "dft", "energy_above_hull_meV_per_atom": 46, "magnetic_order": "ferromagnetic", "kind_of_order_is_decided_in_this_method": false}, "notes_on_the_results": {"notes": ["By Löwdin's projections, In1's p orbital along the axis of Vzz holds 0.38 electrons, and the two across it 0.41 each on average; In2's p orbital along the axis of Vzz holds 0.39 electrons, and the two across it 0.41 each on average. These counts move charge from anions to cations, so they compare only between sites with like neighbours, and to about 0.03 electron. In our tests an imbalance of under 0.2 electron followed the gradient poorly.", "The remaining notes are on the crystal's structure and ground state.", "The magnetic order is undecided, since the lowest states are too close to rank with confidence.", "The gap depends on the order: in r²SCAN+U and on the same k-points, another state, with opposed spins and no net moment, has a gap that is 0.05 eV wider.", "The electrons with a U may settle in several states, and this is the lowest that a search found in this cell."]}, "run_times": {"this_property": ["r²SCAN+U single point with electric field gradients (10 atoms, 392 k-points, spin-polarised): 20 s on 16 vCPUs (AMD EPYC).", "r²SCAN+U single point (10 atoms, 392 k-points, spin-polarised): 20 s on 16 vCPUs (AMD EPYC).", "Together these used 11 vCPU-minutes."]}}